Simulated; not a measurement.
{"material": "amorphous Ge₂₉As₁₂Te₅₉", "nominal_atomic_percent": {"As": 12.0, "Ge": 29.0, "Te": 59.0}, "how_its_cells_were_made": "A learned potential (a NEP) cooled 6 melts of about 100 atoms (starting temperature 1200 K) at 0.7 K/ps, under 0.3 GPa, and another, PET-MAD, annealed them. VASP, in r²SCAN+rVV10 without spin, then relaxed each glass's atoms and volume at 0 K. The melts were cooled under a load, which was chosen to bring six trial glasses near their measured densities. So fast a quench leaves more disorder than a real glass has, and the composition may really crystallise or unmix.", "cell": "Number 5 of 6. One cell's values scatter about the glass's.", "atoms_in_the_cell": {"As": 12, "Ge": 29, "Te": 59}, "structure": {"method": "A learned potential's quench, last relaxed in r²SCAN+rVV10 by our DFT code.", "cubic_cell_side_angstrom": 14.8, "positions_angstrom": {"As": [[9.01, 11.55, 8.35], [10.5, 8.19, 10.03], [14.05, 6.19, 0.01], [10.08, 2.62, 7.69], [8.26, 14.32, 5.14], [3.34, 3.06, 12.06], [2.96, 1.2, 4.89], [3.07, 12.33, 13.36], [2.58, 3.51, 4.16], [0.47, 6.12, 3.83], [12.8, 3.98, 14.49], [14.32, 0.35, 10.01]], "Ge": [[5.57, 11.52, 5.35], [2.57, 12.1, 3.03], [6.14, 0.28, 2.49], [3.41, 3.9, 9.73], [13.4, 9.37, 12.04], [13.17, 2.42, 3.33], [0.71, 5.94, 12.78], [14.06, 11.66, 0.2], [0.89, 5.18, 1.54], [14.08, 12.55, 12.59], [13.7, 8.04, 3.85], [4.25, 3.48, 2.29], [10.55, 9.62, 8.04], [13.95, 2.86, 9.62], [3.39, 9.02, 4.6], [10.96, 13.15, 2.5], [2.47, 10.06, 12.33], [6.43, 0.87, 13.6], [8.06, 3.01, 10.64], [9.05, 9.3, 13.37], [12.37, 14.06, 6.06], [8.77, 3.97, 14.77], [9.31, 6.05, 7.25], [8.04, 7.97, 10.01], [11.47, 9.68, 1.33], [4.02, 12.42, 9.83], [5.45, 0.62, 9.72], [2.3, 6.93, 5.35], [2.74, 1.01, 7.46]], "Te": [[11.45, 8.25, 13.69], [1.6, 13.11, 0.6], [11.15, 5.86, 9.1], [0.5, 2.62, 1.65], [0.64, 14.08, 7.17], [7.06, 6.07, 8.56], [3.33, 0.45, 11.27], [3.61, 6.51, 9.95], [4.19, 1.31, 0.83], [7.74, 0.3, 11.0], [8.71, 9.58, 1.14], [7.56, 5.98, 1.32], [4.13, 5.15, 5.61], [5.94, 10.98, 11.44], [6.63, 3.56, 12.95], [8.64, 11.75, 5.65], [11.76, 14.5, 9.69], [8.79, 11.44, 11.83], [13.23, 7.65, 6.52], [8.72, 0.87, 0.56], [6.97, 9.91, 8.57], [6.75, 3.88, 2.98], [14.4, 10.5, 3.37], [11.25, 0.78, 13.81], [11.76, 11.27, 4.22], [1.39, 3.36, 8.08], [13.09, 10.19, 7.77], [1.06, 7.35, 7.6], [8.83, 12.78, 0.97], [2.57, 11.15, 5.94], [14.56, 14.36, 4.5], [11.64, 7.27, 2.59], [9.29, 4.03, 5.62], [8.56, 0.45, 7.61], [2.56, 9.51, 2.19], [5.95, 8.9, 4.82], [5.44, 13.58, 7.86], [0.7, 3.41, 12.08], [5.52, 2.92, 8.51], [14.24, 0.33, 12.65], [11.34, 3.82, 1.82], [3.43, 5.76, 1.17], [14.23, 7.11, 10.86], [7.4, 7.47, 12.49], [5.54, 1.37, 4.88], [0.47, 9.33, 14.03], [3.37, 6.36, 12.73], [12.54, 1.95, 7.04], [0.87, 11.55, 10.75], [12.85, 14.38, 1.24], [13.85, 4.39, 5.25], [10.56, 0.4, 4.17], [11.98, 12.01, 11.01], [5.57, 12.0, 14.13], [9.91, 8.23, 5.9], [10.74, 5.03, 12.99], [10.73, 2.56, 11.51], [3.27, 10.18, 8.6], [5.25, 12.45, 2.7]]}}, "density": {"method": "The volume that VASP's r²SCAN+rVV10 gave after the learned potential's quench.", "known_error": "It was about 4% under the measured density in 32 chalcogenide glasses and films.", "g_per_cm3": 5.4}, "thermal_conductivity": {"method": "Calculated by the harmonic theory of Allen and Feldman, in r²SCAN+rVV10 without spin, by our plane-wave PAW DFT code. That relaxed the cell's atoms again at its volume, to 0.003 eV/Å, and found its force constants by perturbation theory, at 300 eV and Γ. They were interpolated to 4×4×4 wavevectors. The long-ranged forces of the Born charges are left out in this cell, and the levels there are smeared by 0.05 eV. A mode's diffusivity sums its couplings to the others by the heat flux, and we gave that sum's delta function a Gaussian's standard deviation of 0.3 meV, which is four spacings of the lower half of the modes. The modes have Bose–Einstein statistics, and the structure is frozen at every temperature. Anharmonicity, the long free paths of sound waves, any electrons' heat and a film's interfaces are left out.", "known_error": "It usually reads low, and it failed its check on changes. For about 35 chalcogenide glasses and films at room temperature, it gave a median of about 0.75 of the measured value, and 0.6 to 1.15 for eight in ten. Most bulk selenides read about 0.7, as did Ge₂Sb₂Te₅, the best-measured film, while one laboratory's films and two Te-rich glasses mostly read high. It followed the changes among bulk Ge–Ga–Se glasses, but among like tellurides it did worse than assuming none. Other temperatures are unchecked, and many such glasses soften or crystallise below 600 K.", "at_300_k_w_per_m_k": 0.141, "along_x_y_and_z_at_300_k_w_per_m_k": [0.142, 0.148, 0.132], "by_temperature_w_per_m_k": {"100 K": 0.133, "150 K": 0.138, "200 K": 0.139, "250 K": 0.14, "300 K": 0.141, "400 K": 0.141, "500 K": 0.142, "600 K": 0.142}, "notes_on_the_results": {"cautions": ["Its response to a field was very uneven, or off by over 10% by the program's estimate, so it was run again without the field."]}}, "run_times": ["r²SCAN+rVV10 relaxation, perturbation theory with a field and Allen–Feldman sums in our DFT code (100 atoms): 2,959 s on 16 vCPUs (AMD EPYC).", "r²SCAN+rVV10 relaxation, perturbation theory and Allen–Feldman sums in our DFT code (100 atoms): 2,564 s on 16 vCPUs (AMD EPYC)."]}